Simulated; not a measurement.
{"formula": "Mg6Co2In", "space_group": "Immm", "property": "magnetic ground state among collinear orders", "method": {"name": "r²SCAN", "program": "dft", "known_error": "On metals of V to Ni other than oxides and halides in our tests, it told rightly whether a magnet has a net moment or is an antiferromagnet in 82 of 96, made strong magnets' net moments 14% too large on average, and gave moments to 13 of 22 that have no magnetic order. Its competing phases and elements may have used any of our builds. Put on one zero, their energies agreed within 0.13 meV per atom in nine of ten, but about one magnetic run in fifty ended in another state."}, "notes": ["The moments are spins alone, and a site's is that within a sphere whose radius is about 0.4 of its atom's shortest bond.", "A label such as Mg3 counts that element's sites, in the structure's order.", "Moments that are too large can reverse the polarisation's sign, as they do in iron.", "r²SCAN puts the magnetic metals Cr, Fe and Co too low in energy beside many of their compounds, so one that has been made can seem unstable, most of all where that element is among its competing phases.", "In our tests r²SCAN made most magnetic metals' net moments too large, a few by over half. A weak moment can be several times too large, and even a large one may not be real."], "caution": "Some of these results are doubtful; see the notes after them.", "structure": {"cell": {"a": 8.2, "b": 9.048, "c": 9.295}, "sites": [["Mg", "8l", 0, 0.2013, 0.1757], ["Mg", "8m", 0.2873, 0, 0.2502], ["Mg", "8n", 0.3141, 0.2836, 0], ["Co", "4e", 0.139, 0, 0], ["Co", "4i", 0, 0, 0.3829], ["In", "2b", 0, 0.5, 0.5], ["In", "2d", 0.5, 0, 0.5]], "relaxed_in": "r²SCAN", "starting_structure": "a calculated one from the Alexandria database"}, "values": {"magnetic_order": "ferromagnetic", "kind_of_order_is_decided_in_this_method": true, "net_moment_μB_per_formula_unit": 2.48, "magnetisation_T": 0.17, "site_moments_μB": {"Mg3": -0.04, "Co1": 1.53, "Co2": 1.44}, "spin_polarisation_at_fermi_level_percent": -14, "list_of_orders": [{"order": "parallel spins", "energy_meV_per_magnetic_atom": 0}, {"order": "spins opposed in none of the Co2–Co2 pairs at 2.18 Å, all of the Co1–Co2 pairs at 3.75 Å and all at 5.51 Å", "energy_meV_per_magnetic_atom": 29}, {"order": "spins opposed in none of the Co2–Co2 pairs at 2.18 Å, all of the Co1–Co2 pairs at 3.75 Å and none at 5.51 Å", "energy_meV_per_magnetic_atom": 31}, {"order": "spins opposed in all of the Co2–Co2 pairs at 2.18 Å, all of the Co1–Co2 pairs at 3.75 Å and half at 5.51 Å", "energy_meV_per_magnetic_atom": 118}]}, "ground_state": {"method": "r²SCAN", "program": "dft", "energy_above_hull_meV_per_atom": 96}, "notes_on_the_results": {"notes": ["By their coarse meshes of k-points, the list's energies can be several meV off.", "The polarisation is averaged over about 0.1 eV, and is negative since it favours the minority spin.", "This is the lowest state found from 19 collinear starts. The list's distances and energies, per Co, are from rougher runs with fewer k-points, on the structure relaxed from parallel spins. With the two compared states relaxed and with the full k-points, the best other state lies 35 meV per Co higher. The list leaves out further states, from +36 up."]}}